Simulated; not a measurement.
{"material": "amorphous B₃₆H₂₉Si₂₈N₇ at 1.835 g/cm³", "family": "covalent amorphous films", "design": {"base": "B", "second": "H", "second_percent": 29, "third": "N", "third_percent": 7, "fourth": "Si", "fourth_percent": 28, "packing": 82}, "nominal_atomic_percent": {"B": 36.0, "H": 29.0, "N": 7.0, "Si": 28.0}, "method": "One cell of this glass, which learned potentials quenched from the melt and DFT then relaxed. One cell's values scatter about the glass's. Springs hindered gas molecules from forming while it was hot, and where there is Si they also hinder any O from bonding to C or H. The density is an input. So fast a quench leaves far more dangling bonds than a real film has, and the composition may really crystallise or unmix. VASP then calculated the cells in r²SCAN+rVV10 at one k-point, without spin. A cell counts as relaxed if no force is over 0.15 eV/Å. A learned potential proposes how the ions follow a strain or a field, and directions in which it slides are pinned. That can leave one cell's modulus a fifth too high. The moduli are Voigt's averages, an upper bound. Neighbours are counted within 0.4 Å of the sum of their covalent radii but not across four-membered rings, and their means are over the atoms other than hydrogen. The mean bond length averages each kind of bond's median, and leaves out bonds to hydrogen. The formation energy is from the elements' crystals and molecules, whose runs had their own cutoff and k-meshes, with no correction. The electrons' responses are plain r²SCAN's. The spectrum is of independent electrons on a finer mesh, with the empty bands raised by HSE06's shift. The index is at 633 nm, from ε∞ in a finite field, with that spectrum's dispersion. A defect's absorption can pull a cell's index below √ε∞.", "check_against_measurements": {"summary": "Against measurements on deposited films, at their measured densities, this method's mean error, and its root-mean-square error in a change, were: Young's modulus 15% high and 31% (9 cases, and 4 with no value); index 31% high and 76% (10 cases, and 7 with no value); dielectric constant κ 4% low and 23% (13 cases, and 1 with no value). Over amorphous materials of all sorts, they were 1% high and 2% for 50 bond lengths, and 1% high and 13% for 53 coordination numbers. The index did no better than predicting no change. No formation energy or thermal conductivity was compared.", "properties": {"Young's modulus": {"bar": "missed, with an error in a change of 31%, against a bar of 22% and 143% for predicting no change", "least_change_taken_as_resolved": "37%"}, "dielectric constant κ": {"bar": "missed, with an error in a change of 23%, against a bar of 15% and 40% for predicting no change", "least_change_taken_as_resolved": "27%"}, "mean bond length": {"bar": "missed, with an error in a change of 2.7% among films, against a bar of 2% and 22% for predicting no change", "least_change_taken_as_resolved": "4%"}, "mean coordination number": {"bar": "missed, with an error in a change of 13% (15% among films), against a bar of 10% and 69% for predicting no change", "least_change_taken_as_resolved": "17%"}}, "failed": {"refractive index": "an error in a change of 76%, against a bar of 3.5% and 18% for predicting no change"}}, "atoms_in_the_cell": {"B": 45, "H": 36, "N": 9, "Si": 35}, "density_g_per_cm3": 1.835, "youngs_modulus_gpa": 79.578, "mean_coordination": 4.753, "mean_bond_length_angstrom": 1.939, "formation_energy_ev_per_atom": -0.052, "pressure_gpa": -1.348, "bulk_modulus_gpa": 52.472, "shear_modulus_gpa": 31.901, "failures": [], "structure_from_the_learned_potential": {"cubic_cell_side_angstrom": 11.387, "positions_angstrom": {"B": [[10.498, 2.303, 6.288], [2.965, 9.473, 9.927], [6.05, 8.216, 0.414], [9.577, 4.947, 5.677], [10.579, 4.367, 8.378], [3.525, 1.51, 5.126], [2.996, 10.793, 8.777], [1.944, 7.685, 7.994], [9.074, 5.96, 11.076], [3.278, 7.947, 9.103], [8.874, 2.534, 6.949], [7.582, 8.876, 0.799], [9.378, 5.275, 7.421], [7.493, 5.331, 10.749], [2.733, 6.103, 4.19], [8.305, 4.136, 6.577], [1.618, 8.386, 9.588], [5.62, 6.768, 1.124], [10.998, 5.102, 6.749], [8.654, 8.01, 1.792], [8.074, 5.234, 1.188], [4.273, 8.08, 4.921], [9.367, 6.535, 1.283], [6.314, 5.289, 0.607], [6.241, 6.688, 10.73], [6.634, 5.913, 2.21], [7.249, 8.288, 10.59], [0.195, 3.469, 7.154], [6.827, 7.763, 2.089], [8.943, 7.857, 11.35], [4.093, 9.416, 8.595], [0.772, 9.025, 8.141], [10.257, 2.686, 7.968], [9.272, 3.232, 5.397], [1.929, 9.006, 6.795], [10.928, 3.827, 5.513], [3.495, 8.309, 7.327], [8.002, 6.862, 10.022], [8.909, 3.767, 8.183], [8.193, 6.536, 2.556], [1.626, 10.528, 7.65], [3.288, 10.086, 7.193], [1.533, 6.577, 1.987], [2.927, 3.802, 5.171], [1.447, 10.132, 9.364]], "H": [[1.675, 6.558, 7.769], [1.07, 0.072, 7.16], [6.099, 5.362, 3.116], [6.436, 3.342, 2.573], [9.54, 10.402, 1.148], [5.726, 5.649, 5.377], [2.418, 1.131, 4.861], [2.803, 10.4, 4.018], [0.204, 3.828, 4.533], [1.592, 8.827, 5.664], [8.085, 1.666, 7.131], [3.78, 7.021, 9.623], [10.888, 1.238, 5.931], [7.141, 4.369, 6.432], [2.125, 3.405, 4.385], [9.869, 8.487, 10.932], [10.464, 6.318, 1.662], [0.329, 6.026, 6.61], [8.441, 4.149, 1.51], [5.158, 8.986, 0.325], [5.389, 9.54, 8.689], [5.62, 4.327, 0.548], [4.387, 6.798, 1.406], [9.352, 8.705, 2.445], [8.826, 2.832, 4.367], [0.707, 7.476, 2.002], [6.359, 8.363, 2.992], [3.257, 9.745, 11.207], [1.16, 4.967, 3.425], [7.594, 10.052, 0.969], [1.081, 7.8, 10.478], [3.909, 10.712, 6.416], [5.41, 6.519, 9.904], [10.553, 1.787, 8.806], [1.333, 3.192, 7.362], [3.36, 0.5, 9.067]], "N": [[4.358, 10.93, 2.115], [5.025, 9.322, 4.582], [4.752, 4.658, 7.464], [1.719, 5.789, 3.261], [4.666, 0.77, 4.675], [3.187, 5.208, 5.241], [3.702, 2.77, 5.828], [4.31, 7.529, 6.306], [3.482, 7.383, 3.908]], "Si": [[8.916, 10.296, 4.22], [9.756, 8.437, 5.313], [7.574, 7.519, 6.063], [4.247, 10.691, 3.868], [8.234, 1.703, 10.884], [8.912, 6.431, 4.483], [9.752, 0.559, 9.563], [9.136, 1.915, 1.633], [6.664, 9.401, 5.181], [5.746, 2.239, 8.944], [1.501, 2.15, 1.99], [6.257, 1.537, 5.004], [3.456, 2.481, 0.817], [8.658, 10.521, 7.999], [4.502, 5.826, 6.191], [10.189, 8.733, 7.608], [6.923, 1.953, 2.712], [8.668, 6.991, 8.106], [0.434, 11.341, 10.536], [10.712, 5.011, 10.344], [3.133, 7.718, 2.228], [1.441, 2.04, 10.892], [3.007, 10.01, 1.492], [2.744, 4.087, 10.657], [6.88, 9.905, 9.468], [5.181, 0.882, 1.307], [5.191, 3.032, 6.7], [0.896, 11.259, 1.506], [10.011, 11.201, 2.286], [7.745, 11.337, 5.924], [1.125, 5.407, 0.343], [7.611, 3.633, 9.667], [4.47, 4.101, 9.058], [11.15, 3.26, 0.787], [6.211, 0.513, 10.554]]}}, "structure_relaxed_by_dft": {"cubic_cell_side_angstrom": 11.387, "positions_angstrom": {"B": [[10.519, 2.323, 6.373], [2.962, 9.445, 9.96], [6.074, 8.282, 0.442], [9.524, 4.925, 5.608], [10.659, 4.566, 8.285], [3.526, 1.516, 5.191], [3.016, 10.789, 8.83], [1.935, 7.702, 7.977], [9.334, 6.571, 10.928], [3.281, 7.92, 9.105], [8.915, 2.58, 7.107], [7.688, 8.77, 0.793], [9.383, 5.365, 7.34], [7.849, 5.468, 11.017], [2.699, 6.051, 4.217], [8.313, 4.148, 6.64], [1.607, 8.379, 9.575], [5.536, 6.798, 1.017], [10.993, 5.163, 6.609], [9.079, 7.623, 1.214], [7.712, 5.035, 1.439], [4.238, 8.064, 4.893], [9.159, 5.885, 1.124], [6.277, 5.334, 0.56], [6.28, 6.773, 10.721], [6.49, 5.978, 2.214], [7.158, 8.399, 10.506], [0.237, 3.56, 7.104], [6.781, 7.723, 1.985], [8.825, 8.264, 10.954], [4.113, 9.413, 8.62], [0.768, 9.06, 8.141], [10.354, 2.804, 8.051], [9.234, 3.183, 5.485], [1.943, 9.044, 6.809], [10.887, 3.8, 5.475], [3.503, 8.311, 7.325], [8.008, 7.024, 9.934], [9.007, 3.903, 8.25], [8.165, 6.486, 2.408], [1.651, 10.553, 7.687], [3.311, 10.102, 7.23], [1.395, 6.519, 2.065], [2.9, 3.78, 5.276], [1.456, 10.133, 9.396]], "H": [[1.624, 6.586, 7.723], [1.113, 0.114, 7.207], [5.886, 5.579, 3.161], [6.268, 3.263, 2.624], [9.623, 10.369, 1.095], [5.702, 5.554, 5.41], [2.415, 1.141, 4.943], [2.756, 10.413, 3.99], [0.126, 3.73, 4.47], [1.6, 8.886, 5.675], [8.124, 1.744, 7.386], [3.763, 6.979, 9.637], [10.909, 1.241, 6.058], [7.134, 4.348, 6.522], [2.08, 3.359, 4.52], [9.624, 9.057, 10.532], [10.13, 5.321, 1.532], [0.315, 6.084, 6.385], [7.989, 3.927, 1.733], [5.244, 9.131, 0.456], [5.39, 9.591, 8.611], [5.591, 4.392, 0.294], [4.282, 6.789, 1.197], [9.993, 8.16, 1.76], [8.74, 2.697, 4.511], [0.529, 7.386, 2.072], [6.439, 8.374, 2.906], [3.289, 9.675, 11.214], [1.064, 4.94, 3.56], [7.751, 9.909, 1.14], [1.031, 7.77, 10.443], [3.941, 10.75, 6.475], [5.547, 6.486, 9.827], [10.718, 1.956, 8.938], [1.395, 3.326, 7.277], [3.404, 0.491, 9.14]], "N": [[4.351, 10.896, 2.114], [4.974, 9.305, 4.559], [4.71, 4.683, 7.525], [1.653, 5.734, 3.333], [4.653, 0.772, 4.698], [3.155, 5.186, 5.298], [3.704, 2.755, 5.926], [4.281, 7.528, 6.286], [3.471, 7.32, 3.882]], "Si": [[8.793, 10.157, 4.146], [9.819, 8.389, 5.213], [7.56, 7.483, 5.912], [4.222, 10.693, 3.884], [8.33, 1.748, 10.946], [8.891, 6.4, 4.363], [9.805, 0.632, 9.542], [9.156, 1.853, 1.729], [6.671, 9.377, 5.059], [5.912, 2.467, 9.083], [1.62, 1.991, 2.131], [6.27, 1.475, 5.065], [3.496, 2.432, 0.907], [8.714, 10.58, 7.949], [4.481, 5.819, 6.206], [10.196, 8.762, 7.549], [6.883, 1.922, 2.799], [8.616, 7.073, 7.992], [0.454, 11.349, 10.573], [10.912, 5.584, 10.08], [3.023, 7.659, 2.23], [1.362, 2.056, 11.006], [2.994, 9.96, 1.552], [2.702, 4.04, 10.794], [6.884, 10.029, 9.415], [5.231, 0.824, 1.334], [5.226, 3.037, 6.764], [0.89, 11.178, 1.543], [10.009, 11.092, 2.327], [7.735, 11.245, 5.91], [0.999, 5.266, 0.49], [7.853, 3.782, 9.839], [4.347, 4.099, 9.083], [11.276, 3.201, 1.177], [6.267, 0.62, 10.561]]}}, "run_times": ["melt and quenches on learned NEPs in LAMMPS, and an anneal on PET-MAD-S 1.6, 6 runs (125 atoms): 6,058 to 9,305 s each on 4 vCPUs (AMD EPYC).", "r²SCAN+rVV10 relaxation in VASP, 6 runs (125 atoms): 591 to 1,704 s each on 16 vCPUs (AMD EPYC, Intel Xeon).", "r²SCAN response to a field in VASP, 4 runs (125 atoms): 1,453 to 2,089 s each on 16 vCPUs (AMD EPYC, Intel Xeon).", "r²SCAN response to a field in VASP (again, by damped steps, as the Born charges had missed their sum rule), 2 runs (125 atoms): 6,095 to 10,721 s each on 16 vCPUs (AMD EPYC).", "r²SCAN+rVV10 force constants in VASP, 4 runs (125 atoms): 660 to 1,302 s each on 16 vCPUs (AMD EPYC, Intel Xeon).", "r²SCAN+rVV10 elastic constants in VASP, 6 runs (125 atoms): 648 to 1,901 s each on 16 vCPUs (AMD EPYC, Intel Xeon).", "HSE06 levels in VASP, 4 runs (125 atoms): 99 to 121 s each on 16 vCPUs (AMD EPYC, Intel Xeon).", "r²SCAN optical spectrum in VASP, 4 runs (125 atoms): 362 to 688 s each on 16 vCPUs (AMD EPYC, Intel Xeon)."]}